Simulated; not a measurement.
{"formula": "NaAg2InF6", "space_group": "P2_1/c", "property": "spin–orbit splittings at the band edges", "method": {"name": "r²SCAN with spin–orbit coupling", "program": "dft", "known_error": "In our tests on 11 semiconductors with no atom heavier than tellurium, r²SCAN's split-off energies were typically 5% under the measured ones (in Carrier and Wei, arXiv:cond-mat/0403409), while its gaps are usually too narrow, and its spin splittings have had only one test against measurement (Sakano et al., arXiv:1205.3005)."}, "notes": ["The bands, and so the gap, were made self-consistent with spin–orbit coupling, with no atom moved.", "The crystal has an inversion, which with time reversal keeps every level twofold, so no band's spins are split.", "Coordinates of k are in the reciprocal axes of the conventional cell.", "The remaining notes are on the crystal's structure and ground state.", "r²SCAN puts Cu's and Ag's filled d levels too high, so such a compound's gap is typically 1 to 2 eV too narrow, and can close."], "structure": {"cell": {"a": 5.775, "b": 5.942, "c": 9.993, "beta": 124.56}, "sites": [["Na", "2a", 0, 0, 0], ["Ag", "4e", 0.2275, 0.0552, 0.747], ["In", "2d", 0.5, 0, 0.5], ["F", "4e", 0.1575, 0.1925, 0.4468], ["F", "4e", 0.2464, 0.7151, 0.433], ["F", "4e", 0.3753, 0.0471, 0.2609]], "relaxed_in": "r²SCAN", "starting_structure": "a calculated one from the Alexandria database"}, "values": {"r²SCAN_gap_without_the_coupling_eV": 2.12, "r²SCAN_gap_with_the_coupling_eV": 2.03, "valence_top_at": "zone-boundary point k = (0.5, 0, 0)", "conduction_bottom_at": "Γ", "valence_spin_splitting_meV": 0, "valence_spin_splitting_coefficient_α_eV_Å": 0, "conduction_spin_splitting_meV": 0, "conduction_spin_splitting_coefficient_α_eV_Å": 0}, "ground_state": {"method": "r²SCAN", "program": "dft", "energy_above_hull_meV_per_atom": 0, "magnetic_order": "none"}, "notes_on_the_results": {"notes": ["Without the coupling, neither edge is a threefold level that lies clear of the other bands, so no split-off energy is given."]}, "run_times": {"this_property": ["r²SCAN+SOC single point with band energies (20 atoms, 36 k-points, with a search for the band edges over many further k-points): 16 s on 16 vCPUs (Intel Xeon)."]}}